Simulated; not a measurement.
{"formula": "TmAu3", "space_group": "Pmmn", "property": "relaxed structure and ground state", "method": {"name": "BLYP", "program": "our DFT code", "in_general": "The crystal is relaxed with density functional theory in our DFT code, a plane-wave PAW code, using BLYP, a GGA functional, with spin. DFT starts from a learned potential's guess (PET-MAD or PET-OMat) where that lies near the starting structure, and from the starting structure too where the guess goes far. A few collinear magnetic orders are tried wherever a moment survives, and the relaxation keeps the starting symmetry unless such an order lowers it. All this is at 0 K, for perfectly ordered crystals, without zero-point energy, spin–orbit coupling, a Hubbard U or long-range dispersion forces.", "caveats": ["Holding 4f in the core can leave false steps in formation energy against La and Lu, which keep it in the valence. We haven't measured them in BLYP. A frozen 4f shell overstates the lanthanides' contraction. In our r²SCAN tests against measured cells, insulators' volumes were typically 2% too large with Pr or Nd and 1 to 2% too small with Dy to Tm, against 0.5% too large with Y, La or Lu.", "Our PAW files hold the 4f electrons of Tm in the core, as those of a trivalent ion, so its 4f moments and levels are left out unless a method treats that shell by name."]}, "notes": ["Tm is calculated as trivalent, with its 4f electrons held in the core, so their moment and levels are left out. Its PAW file is pslibrary's, regenerated by Quantum ESPRESSO 7.5's atomic code with an added f projector that was set by agreement with VASP.", "Holding 4f in the core can leave false steps in formation energy against La and Lu, which keep it in the valence. We haven't measured them in BLYP. A frozen 4f shell overstates the lanthanides' contraction. In our r²SCAN tests against measured cells, insulators' volumes were typically 2% too large with Pr or Nd and 1 to 2% too small with Dy to Tm, against 0.5% too large with Y, La or Lu."], "structure": {"origin_choice": 2, "cell": {"a": 5.098, "b": 6.414, "c": 5.18}, "sites": [["Tm", "2a", 0.25, 0.25, 0.1589], ["Au", "2b", 0.25, 0.75, 0.1586], ["Au", "4e", 0.25, 0.5051, 0.6642]], "relaxed_in": "BLYP", "starting_structure": "a calculated one from the Materials Project", "before_relaxation": {"space_group": "Pmmn", "origin_choice": 2, "cell": {"a": 4.958, "b": 6.078, "c": 5.097}, "sites": [["Tm", "2a", 0.25, 0.25, 0.1543], ["Au", "2b", 0.25, 0.75, 0.1644], ["Au", "4e", 0.25, 0.5051, 0.6612]]}}, "values": {"volume_Å3_per_atom": 21.17, "density_g_per_cm3": 14.9, "formation_energy_eV_per_atom": -0.791, "band_gap_eV": 0.0, "magnetic_order_without_4f_moments": "none"}, "notes_on_the_results": {"notes": ["Relaxed TmAu₃: space group Pmmn, 8 atoms in the primitive cell, 21.17 Å³ per atom, 14.90 g/cm³", "Neighbours: Tm has 12 Au at 3.03 to 3.21 Å [anticuboctahedron]. Au1 has 8 Au (2 at 3.00, 2 at 3.05 and 4 at 3.16 Å) and 4 Tm (2 at 3.03 and 2 at 3.21 Å) [anticuboctahedron]. Au2 has 8 Au at 3.00 to 3.27 Å and 4 Tm (1 at 3.04, 1 at 3.09 and 2 at 3.13 Å) [anticuboctahedron].", "Formation energy: −0.791 eV per atom, from hcp Tm (space group P6_3/mmc) and fcc Au (space group Fm-3m).", "Magnetism: no moments. No lower state came from starting with parallel spins. Tm's 4f moment is left out, since its 4f electrons are held in the core.", "Band gap (BLYP): none, so it is a metal. The density of states at the Fermi level, averaged over about 0.1 eV, is 0.38 per eV per atom."]}, "run_times": {"this_calculation": ["The learned potential PET-OMat, first guess at the structure, which DFT may not use (8 atoms): 9 s on 4 vCPUs (AMD EPYC).", "Our DFT code, BLYP single point, 5 runs (8 atoms): from 7 s (72 k-points, spin-polarised) to 22 s (200 k-points, spin-polarised, light settings) on 4 vCPUs, summing to 59 s.", "Our DFT code, BLYP relaxation (8 atoms, 240 k-points, 11 steps): 60 s on 4 vCPUs (AMD EPYC).", "Our DFT code, BLYP relaxation (8 atoms, 490 k-points, 4 steps): 15 s on 16 vCPUs (AMD EPYC).", "Our DFT code, BLYP single point with band energies (8 atoms, 240 k-points, bands at 230 k-points): 20 s on 4 vCPUs (AMD EPYC).", "Together these used 14 vCPU-minutes."]}}